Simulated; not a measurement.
{"reaction": "NiMe2(tmeda) → NiMe2 + tmeda", "what": "Loss of tmeda from dimethyl(tetramethylethylenediamine)nickel as a neutral molecule, in the gas", "ligands": {"Me": "methyl", "tmeda": "tetramethylethylenediamine"}, "about": "Each species is calculated as one uncharged molecule in vacuum, in its lowest form found, whatever its form in a real solid, liquid or vapour. Molecules are chosen to fill series, and some have never been made.", "series": ["Loss of tmeda from MMe2(tmeda) as a neutral molecule, in the gas"], "method": {"program": "The DFT code, in Gaussian basis sets, with all electrons and scalar relativity (X2C).", "structures": "Shapes, conformers and spins were searched with the learned potential OrbMol-v2. The lowest few of each spin were then relaxed in PBE0-D3(BJ), which also gave the harmonic vibrations. That used x2c-TZVPPall on C and H, and the energies' basis on other atoms.", "energies": "Single points on those structures, each with a search for lower electronic states, in x2c-TZVPPall (quadruple zeta from K on) with added diffuse functions, and with no counterpoise correction. Open shells are unrestricted, and so is a singlet where that lowers it. Each species has the spin that is lowest in ωB97M-V, which is the main method. ωB97M(2) is a double hybrid. Its second-order term can fail badly for a partly filled d shell, above all in the first row.", "CCSD(T)": "On restricted Hartree–Fock orbitals, in x2c-TZVPPall, plus MP2's change on going to x2c-QZVPPall with added diffuse functions. Hf to Hg instead have cc-pwCVTZ-PP and cc-pwCVQZ-PP, with core potentials. The valence is correlated, with any shells just under it, and the rest is frozen. It isn't extrapolated to a complete basis.", "thermal_terms": "An ideal gas at 1 bar, of rigid rotors with PBE0-D3(BJ)'s unscaled harmonic vibrations. The entropy of modes under about 100 cm⁻¹ is damped by Grimme's formula. Only one conformer counts, so entropies and free energies of floppy molecules are rough. All the methods share these terms, and the spin–orbit shift.", "charges_and_bond_orders": "Intrinsic charges and spin populations come from the DFT code's own form of intrinsic atomic orbitals, and bond orders are Wiberg–Mayer indices in similar orbitals.", "spin_orbit_coupling": "Only degenerate radicals' first-order lowering is counted, from their PBE0 orbitals, or for a free atom from the DFT code's built-in PBE atom."}, "check_against_measurements": "This reaction counts as unchecked, as the check had too few cases like it. On 25 measured binding enthalpies of neutral ligands (mostly CO on transition metals, and amines and ethers on group 13), ωB97M-V is off by a mean of 13 kJ/mol (12%), and misses the marks that were set beforehand.", "check_of_the_search": "Of 139 random reactions that were searched again, with 2.5 times the effort and other random starts, 0 of 263 species and 2 of 32 saddles came out over 4 kJ/mol lower. The largest fall in a barrier was 41 kJ/mol (13%). The reaction enthalpies moved by a mean of 0.1 kJ/mol (0.04%). That leaves out 1 whose repeat hadn't ended.", "doubts": ["Some of these results are doubtful; see the notes after them."], "products_less_reactants": {"enthalpy_at_298_K_kJ_per_mol": {"ωB97M-V": 175.0, "PBE0-D3(BJ)": 164.5, "r²SCAN-D4": 202.6, "ωB97M(2)": 286.8, "CCSD(T)": 252.6}, "agreement": "The 5 values agree on its sign. They span 122 kJ/mol, or 70% of ωB97M-V's.", "its_parts_kJ_per_mol": {"ωB97M-V electronic energy": 189.6, "spin–orbit shift": 0.0, "PBE0-D3(BJ) zero-point energy": -20.0, "heating to 298 K": 5.4}, "PBE0-D3(BJ)_entropy_at_298_K_J_per_mol_K": 231, "ωB97M-V_Gibbs_energy_at_1_bar_kJ_per_mol": {"298 K": 106, "500 K": 61, "700 K": 18}, "D3(BJ)_dispersion's_part_of_PBE0's_value_kJ_per_mol": 33.8}, "the_broken_bond_in_PBE0-D3(BJ)": {"ligand": "tmeda", "binds": "by 2 of its 2 possible donor atoms", "distances_Å": {"Ni–N": [2.069, 2.069]}, "sum_of_those_bonds'_orders": 0.41, "ligand's_intrinsic_charge_e": 0.25, "ligand's_Bader_charge_e": 0.18, "electronic_energy_to_part_the_unrelaxed_fragments_kJ_per_mol": 294, "their_relaxation_afterwards_kJ_per_mol": {"the rest": -95, "the ligand": -21}}, "ceilings_on_the_rate": {"method": "A rough ceiling, as no path was searched: the equilibrium constant, times the rate at which the two products would rejoin if every collision of hard spheres 5 Å across did so, and at most kT/h. A barrier to rejoining, a change of spin or the need to line up makes the real rate lower, perhaps by powers of ten. It's the forward rate alone, in the high-pressure limit, so a small molecule at a reactor's pressure can be far slower, and a surface far faster. The rates aren't checked against measurements, and an error of 10 kJ/mol changes one 8-fold at 300 °C. The methods share their entropies, whose error can be tenfold too, and isn't in the spread.", "200 °C": {"log10_of_the_rate_per_s": {"ωB97M-V": 2.3, "PBE0-D3(BJ)": 3.5, "r²SCAN-D4": -0.7, "ωB97M(2)": -10.0, "CCSD(T)": -6.3}, "spread_across_methods_in_powers_of_ten": 13.5, "in_ωB97M-V": {"set_by": "the products' parting", "ΔH_kJ_per_mol": 174, "log10_of_the_prefactor_of_exp(−ΔH/RT)_per_s": 21.5}}, "300 °C": {"log10_of_the_rate_per_s": {"ωB97M-V": 5.6, "PBE0-D3(BJ)": 6.5, "r²SCAN-D4": 3.0, "ωB97M(2)": -4.6, "CCSD(T)": -1.5}, "spread_across_methods_in_powers_of_ten": 11.1, "in_ωB97M-V": {"set_by": "the products' parting", "ΔH_kJ_per_mol": 173, "log10_of_the_prefactor_of_exp(−ΔH/RT)_per_s": 21.3}}, "400 °C": {"log10_of_the_rate_per_s": {"ωB97M-V": 7.8, "PBE0-D3(BJ)": 8.6, "r²SCAN-D4": 5.7, "ωB97M(2)": -0.9, "CCSD(T)": 1.8}, "spread_across_methods_in_powers_of_ten": 9.5, "in_ωB97M-V": {"set_by": "the products' parting", "ΔH_kJ_per_mol": 172, "log10_of_the_prefactor_of_exp(−ΔH/RT)_per_s": 21.1}}}, "species": [{"species": "NiMe2(tmeda)", "name": "dimethyl(tetramethylethylenediamine)nickel", "formula": "C8H22N2Ni", "spin": "singlet", "spins_tried": ["singlet", "triplet"], "electronic_energies_of_other_low_spins_over_this_one_kJ_per_mol": {"triplet": {"ωB97M-V": 32.5, "PBE0-D3(BJ)": 31.5, "r²SCAN-D4": 65.7, "ωB97M(2)": 135.4}}, "starts_relaxed": {"by the learned potential": 82, "by DFT, until clearly higher": 3}, "in_PBE0-D3(BJ)": {"bonds_to_the_centre": [{"ligand": "Me", "count": 2, "distances_Å": {"Ni–C": 1.904}, "bond_order": 0.71, "relaxed_force_constant_N_per_m": 207, "ligand's_intrinsic_charge_e": -0.43}, {"ligand": "tmeda", "count": 1, "binds": "by 2 of its 2 possible donor atoms", "distances_Å": {"Ni–N": [2.069, 2.069]}, "sum_of_those_bonds'_orders": 0.41, "ligand's_intrinsic_charge_e": 0.25}], "angles_degrees": {"C–Ni–C": [87], "C–Ni–N": [94, 178], "N–Ni–N": [85]}, "centre's_charge_e": {"intrinsic": 0.62, "Bader": 0.58}, "dipole_moment_D": 6.75, "highest_filled_level_eV": -4.69, "orbital_gap_eV": 4.24, "zero_point_energy_kJ_per_mol": 786.3, "entropy_at_298_K_J_per_mol_K": 489, "strongest_harmonic_infrared_bands_[cm⁻¹,km/mol]": [[2977, 188], [2996, 188], [3015, 142], [3042, 111], [3096, 104]], "atoms_Å": "Ni 0.000 0.000 0.000; C -1.659 -0.171 0.918; H -1.566 -0.674 1.883; H -2.343 -0.776 0.307; H -2.155 0.792 1.107; C 0.511 -1.653 0.794; H -0.328 -2.336 0.947; H 0.945 -1.456 1.784; H 1.265 -2.202 0.212; C 2.965 0.024 -0.109; N 1.808 0.243 -0.976; C 1.867 -0.693 -2.099; C 1.827 1.626 -1.460; C 0.461 2.014 -1.960; N -0.542 1.773 -0.919; C -0.515 2.846 0.075; C -1.867 1.724 -1.534; H 2.902 0.688 0.752; H 3.902 0.216 -0.649; H 2.961 -1.002 0.250; H 1.827 -1.710 -1.717; H 2.792 -0.555 -2.675; H 1.012 -0.551 -2.757; H 2.116 2.267 -0.625; H 2.582 1.763 -2.246; H 0.194 1.407 -2.827; H 0.451 3.063 -2.287; H -1.249 2.633 0.848; H -0.744 3.815 -0.389; H 0.463 2.900 0.550; H -2.618 1.551 -0.768; H -1.906 0.899 -2.244; H -2.092 2.664 -2.057"}}, {"species": "NiMe2", "name": "dimethylnickel", "formula": "C2H6Ni", "spin": "triplet", "⟨S²⟩_in_ωB97M-V": 2.006, "spins_tried": ["singlet", "triplet"], "electronic_energies_of_other_low_spins_over_this_one_kJ_per_mol": {"singlet": {"ωB97M-V": 11.2, "PBE0-D3(BJ)": 12.7, "r²SCAN-D4": -15.0, "ωB97M(2)": -70.0}}, "starts_relaxed": {"by the learned potential": 34, "by DFT, until clearly higher": 2}, "in_PBE0-D3(BJ)": {"bonds_to_the_centre": [{"ligand": "Me", "count": 2, "distances_Å": {"Ni–C": 1.938}, "bond_order": 0.72, "relaxed_force_constant_N_per_m": 203, "ligand's_intrinsic_charge_e": -0.49}], "angles_degrees": {"C–Ni–C": [140]}, "centre's_charge_e": {"intrinsic": 0.98, "Bader": 0.78}, "centre's_intrinsic_spin_population": 1.7, "dipole_moment_D": 1.23, "highest_filled_level_eV": -6.49, "orbital_gap_eV": 3.8, "zero_point_energy_kJ_per_mol": 181.2, "entropy_at_298_K_J_per_mol_K": 321, "strongest_harmonic_infrared_bands_[cm⁻¹,km/mol]": [[547, 28], [566, 35], [627, 41], [661, 32], [3102, 29]], "atoms_Å": "Ni 0.000 0.000 0.000; C -0.277 -1.916 -0.101; H -0.962 -2.233 0.695; H 0.663 -2.458 0.023; H -0.717 -2.196 -1.061; C 0.991 1.415 -0.878; H 0.729 1.478 -1.936; H 2.068 1.247 -0.795; H 0.759 2.380 -0.411"}}, {"species": "tmeda", "name": "tetramethylethylenediamine", "formula": "C6H16N2", "smiles": "CN(C)CCN(C)C", "spin": "singlet"}], "notes_on_the_results": {"doubts": ["ωB97M-V's reaction energy is 78 kJ/mol below CCSD(T)'s 267 (both electronic), so the main value is unsure.", "The reaction energy by ωB97M(2) lies 84 kJ/mol outside the range of ωB97M-V, PBE0-D3(BJ) and r²SCAN-D4. Either side may be wrong, as where one determinant describes a species badly.", "The methods disagree on the spin of NiMe2: the singlet is lower in r²SCAN-D4 and ωB97M(2). Every value is for the triplet.", "CCSD(T) is unsure for NiMe2, whose T1 diagnostic is 0.046."]}, "run_times": ["search over shapes, conformers and spins, with the learned potential OrbMol-v2, 3 runs (9 to 33 atoms): 39 to 849 s each on 4 vCPUs (AMD EPYC).", "PBE0-D3(BJ) relaxations and vibrations, in the DFT code (33 atoms): 1,552 s on 16 vCPUs (AMD EPYC).", "single points in four functionals, with PBE0's charges and bond orders, in the DFT code, 2 runs (33 atoms): 484 to 807 s each on 16 vCPUs (AMD EPYC).", "PBE0-D3(BJ) relaxations and vibrations, in the DFT code (9 atoms): 301 s on 4 vCPUs (AMD EPYC).", "single points in four functionals, with PBE0's charges and bond orders, in the DFT code, 2 runs (9 atoms): 190 to 328 s each on 4 vCPUs (AMD EPYC).", "PBE0-D3(BJ) relaxations and vibrations, in the DFT code (24 atoms): 144 s on 8 vCPUs (AMD EPYC).", "single points in four functionals, with PBE0's charges and bond orders, in the DFT code (24 atoms): 118 s on 8 vCPUs (AMD EPYC).", "CCSD(T) in a triple-zeta basis, and MP2 in a quadruple-zeta one, in the DFT code (33 atoms): 105 s on one H200.", "CCSD(T) in a triple-zeta basis, and MP2 in a quadruple-zeta one, in the DFT code (9 atoms): 616 s on 8 vCPUs (Intel Xeon).", "CCSD(T) in a triple-zeta basis, and MP2 in a quadruple-zeta one, in the DFT code (24 atoms): 295 s on 32 vCPUs (AMD EPYC).", "PBE0-D3(BJ) single points of the two unrelaxed fragments, in the DFT code (9 atoms): 24 s on 8 vCPUs (AMD EPYC)."]}